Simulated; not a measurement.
{"material": "amorphous SiO₂/largely crystalline HfO₂ with an oxide layer of 75% Li and 25% Y", "family": "dipole layers between amorphous silica and largely crystalline hafnia", "design": {"dopant": "Y", "codopant": "Li", "share": 75}, "added_cations_1e14_per_cm2": {"Li": 5.44, "Y": 1.81}, "method": "Learned potentials made this structure. NEP89 quenched the two films, and PET-MAD relaxed them, and then, with every mass set to 25 u, melted the middle of the stack at 5000 K, held it at 3200 K for 4.5 ps, cooled it to 1400 K in 9 ps and then to 100 K, and relaxed it. r²SCAN at 500 eV (PAW, Γ point, dipole correction) then relaxed it for up to 12 steps, towards 0.12 eV/Å. Atoms tagged 0 stayed where the potentials put them, and those tagged 2 moved as one body. The undoped stacks' and crystalline oxides' values were calculated beforehand in the DFT code, with the same PAW files. A threshold shift is the vacuum step of a blank, which is the same stack with a layer of HfO₂, less this stack's.", "check_against_measurements": "This method missed its check: for six elements, differences between mean shifts were 0.32 V off, where 0.25 was allowed and predicting no change gives 0.44. That supports a large change's direction, and not its size. The other quantities are unchecked. No measured shift was compared for Li. Measured with Y alone, in other stacks: −0.14 V for 0.1 nm of its oxide, and −0.22 V for 0.7 nm (Zheng et al., IEEE Transactions on Electron Devices, 2022).", "limits": "There is no silicon channel, gate metal or fixed charge, and the layer was put at the interface by hand. The potentials have no explicit long-range electrostatics. PET-MAD's energies favour large dipoles more than r²SCAN's do, so it probably exaggerates differences between layers. The slab's free faces can set its gap. The melt's height is fixed by an assumed volume for each oxide, which the added thickness mostly repeats.", "note": "This is one small glass. Its step scatters from glass to glass by 0.6 to 1.2 V, depending on the layer, so only the mean of many is a prediction. A state's shares are as the DFT code divides it among the atoms, and another division would give other shares.", "zero_of_the_shifts": "The blank only adds HfO₂ to HfO₂, which should shift nothing, yet its vacuum step lies 0.26 ± 0.05 V from that of the stack with no layer, for an unknown cause. So the zero of these shifts is unsure by about that much, and those from the blank were mostly more negative than the measured ones.", "threshold_shift_of_all_cells_V": {"mean": -0.751, "standard_error": 0.082, "cells": 127, "mean_from_the_stack_with_no_layer": -0.49}, "r2SCAN": {"vacuum_step_hafnia_less_silica_eV": -1.834, "slab_gap_eV": 3.396, "highest_filled_state_shares": {"Si": 0.04, "O": 0.93, "Hf": 0.0, "Li": 0.03, "Y": 0.0}, "lowest_empty_state_shares": {"Si": 0.0, "O": 0.42, "Hf": 0.57, "Li": 0.0, "Y": 0.01}, "threshold_shift_V": 0.355, "largest_force_left_eV_per_angstrom": 0.098, "dopants": {"Li": {"effective_coordination_number": 3.23, "oxygen_bond_angstrom": 1.995, "share_of_its_oxygens_on_Si": 0.68, "share_of_its_oxygens_on_Hf": 0.68}, "Y": {"effective_coordination_number": 4.59, "oxygen_bond_angstrom": 2.24, "share_of_its_oxygens_on_Si": 0.33, "share_of_its_oxygens_on_Hf": 0.78}}, "Si_O_Si_bridges": 40, "oxygens_on_one_Si": 16, "O_O_bonds": 0}, "structure_from_the_learned_potentials": {"cell_angstrom": [10.5, 10.5, 28.0], "elements": "Si O Si O O O O O O Si O O Si O O O Si O O O Si O O O Si O O O O O Si O Si Si Si Si Si Si O O O O O Si Si O O O Si O O Si O Si Si O O Si O Si O O O O Si O O O O O Si O O Hf O O O O O O O O Hf Hf O Hf O O Hf O O O O O O O O O Hf Hf Hf Hf Hf Hf Hf O Hf O O O O O Hf Hf Hf Hf O O O Hf O O O Hf O O O Hf O O O O O Hf Hf O O O O Hf O Hf O O Li O Y Li O O Y Li O Li Li O Li O", "tags": "00101001100001000111111100000101000011100011011011010110011001000110111021122122111211212121211222121211122111121121221122221122221212211212122111111111111111", "positions_angstrom": [[4.132, 8.754, 6.063], [2.688, 8.373, 5.361], [8.009, 8.965, 14.421], [7.721, 10.191, 6.424], [8.36, 7.349, 14.062], [3.812, 10.216, 6.67], [1.936, 1.716, 6.181], [4.311, 2.708, 10.436], [4.238, 8.849, 12.381], [5.612, 3.394, 6.774], [0.353, 2.418, 8.271], [10.269, 0.332, 6.777], [8.254, 7.881, 8.598], [9.702, 2.988, 10.425], [8.756, 3.938, 8.033], [3.432, 5.638, 8.481], [9.342, 2.672, 8.864], [1.78, 2.178, 10.636], [1.813, 6.233, 13.022], [3.392, 0.104, 10.674], [3.251, 9.058, 11.111], [5.947, 5.118, 10.355], [0.365, 2.837, 12.833], [1.52, 6.342, 10.267], [0.407, 1.832, 6.732], [3.043, 1.366, 8.45], [9.001, 9.326, 8.581], [4.945, 4.82, 6.351], [0.233, 7.231, 5.682], [6.392, 8.955, 14.011], [9.237, 6.753, 6.121], [3.495, 7.992, 9.882], [8.638, 3.799, 6.406], [2.546, 6.866, 9.106], [3.883, 5.871, 6.926], [1.753, 7.31, 6.208], [1.264, 7.0, 11.75], [7.459, 2.594, 15.254], [4.742, 6.89, 14.182], [9.83, 2.774, 5.905], [2.514, 5.866, 6.031], [5.71, 3.415, 8.379], [1.645, 0.226, 13.303], [5.358, 7.96, 13.148], [7.04, 8.724, 6.205], [6.928, 2.752, 10.779], [9.095, 9.821, 13.613], [8.46, 1.379, 8.386], [5.76, 3.452, 10.011], [10.173, 0.753, 11.685], [4.424, 7.41, 6.951], [9.121, 6.39, 12.936], [5.634, 8.903, 5.4], [6.925, 6.231, 10.973], [0.344, 2.182, 11.344], [9.16, 6.843, 7.744], [8.917, 5.226, 5.693], [3.169, 1.608, 10.044], [7.806, 7.184, 9.974], [3.354, 1.25, 6.882], [6.888, 8.104, 7.726], [1.736, 8.582, 11.596], [7.098, 3.296, 6.109], [4.581, 2.198, 6.37], [8.854, 0.055, 7.536], [9.764, 5.396, 14.021], [8.826, 2.098, 14.605], [1.863, 7.658, 7.828], [8.094, 5.555, 11.964], [6.178, 7.254, 11.953], [2.323, 0.004, 14.75], [8.114, 7.74, 5.458], [9.09, 1.506, 22.585], [5.155, 5.057, 15.257], [7.718, 4.892, 18.999], [6.282, 1.504, 22.635], [9.091, 5.008, 22.583], [5.16, 7.945, 18.144], [1.352, 3.255, 20.823], [3.847, 8.505, 22.586], [1.493, 6.906, 17.406], [1.626, 4.411, 15.729], [10.394, 7.023, 18.564], [10.386, 10.253, 22.212], [7.153, 4.208, 14.908], [4.229, 3.45, 18.554], [3.842, 1.511, 22.581], [5.152, 5.344, 18.635], [7.719, 1.506, 21.112], [6.183, 1.717, 14.758], [3.883, 6.754, 20.626], [4.674, 3.37, 16.553], [9.097, 8.507, 22.586], [8.084, 9.259, 15.998], [2.802, 8.594, 19.053], [3.839, 5.008, 22.587], [6.28, 5.004, 22.636], [3.876, 3.262, 20.626], [5.032, 1.319, 16.431], [5.136, 6.755, 22.212], [10.292, 1.006, 13.782], [2.47, 5.006, 21.11], [8.682, 3.13, 18.358], [6.772, 6.556, 18.311], [3.471, 6.721, 18.34], [6.602, 3.256, 20.822], [10.388, 6.755, 22.208], [2.456, 2.476, 18.143], [2.531, 8.948, 15.112], [8.009, 1.284, 18.988], [10.482, 5.078, 18.845], [9.128, 3.254, 20.628], [8.565, 5.586, 15.711], [1.09, 3.961, 17.579], [7.718, 5.006, 21.112], [4.582, 9.873, 18.664], [9.13, 10.254, 20.628], [1.032, 5.006, 22.633], [3.843, 6.088, 16.455], [8.227, 9.99, 17.957], [1.031, 1.504, 22.639], [6.288, 8.507, 22.637], [6.605, 10.254, 20.82], [5.131, 3.256, 22.21], [4.249, 4.013, 13.981], [3.422, 0.024, 17.289], [6.606, 6.757, 20.825], [5.138, 10.254, 22.21], [1.355, 10.256, 20.824], [3.881, 10.252, 20.629], [7.6, 8.423, 18.991], [9.131, 6.757, 20.626], [2.632, 4.904, 18.931], [2.474, 8.506, 21.112], [2.468, 1.506, 21.113], [4.988, 1.593, 18.608], [8.934, 6.801, 17.307], [1.358, 6.757, 20.818], [6.098, 10.231, 17.254], [10.382, 3.254, 22.212], [10.144, 9.36, 18.11], [7.723, 8.506, 21.113], [1.038, 8.504, 22.635], [0.983, 0.639, 15.608], [8.264, 3.502, 11.657], [10.454, 2.235, 18.005], [1.238, 0.412, 17.752], [4.895, 2.344, 13.408], [6.686, 6.291, 16.327], [9.424, 4.167, 16.681], [2.315, 6.798, 15.126], [5.974, 8.578, 16.166], [10.134, 7.243, 11.998], [3.006, 3.16, 15.117], [10.488, 9.449, 11.907], [3.577, 1.074, 14.952], [0.852, 4.359, 13.878], [7.368, 2.447, 16.873]]}, "structure_after_r2SCAN": {"cell_angstrom": [10.5, 10.5, 28.0], "elements": "Si O Si O O O O O O Si O O Si O O O Si O O O Si O O O Si O O O O O Si O Si Si Si Si Si Si O O O O O Si Si O O O Si O O Si O Si Si O O Si O Si O O O O Si O O O O O Si O O Hf O O O O O O O O Hf Hf O Hf O O Hf O O O O O O O O O Hf Hf Hf Hf Hf Hf Hf O Hf O O O O O Hf Hf Hf Hf O O O Hf O O O Hf O O O Hf O O O O O Hf Hf O O O O Hf O Hf O O Li O Y Li O O Y Li O Li Li O Li O", "tags": "00101001100001000111111100000101000011100011011011010110011001000110111021122122111211212121211222121211122111121121221122221122221212211212122111111111111111", "positions_angstrom": [[4.132, 8.754, 6.063], [2.688, 8.373, 5.361], [7.88, 8.949, 14.256], [7.721, 10.191, 6.424], [8.242, 7.323, 13.971], [3.812, 10.216, 6.67], [1.936, 1.716, 6.181], [4.37, 2.625, 10.456], [4.115, 8.817, 12.366], [5.612, 3.394, 6.774], [0.353, 2.418, 8.271], [10.269, 0.332, 6.777], [8.254, 7.881, 8.598], [9.732, 3.042, 10.403], [8.756, 3.938, 8.033], [3.432, 5.638, 8.481], [9.342, 2.672, 8.864], [1.809, 2.21, 10.643], [1.685, 6.181, 12.911], [3.336, 0.088, 10.662], [3.161, 9.045, 11.079], [5.896, 5.078, 10.356], [0.305, 2.728, 12.799], [1.463, 6.313, 10.191], [0.407, 1.832, 6.732], [3.043, 1.366, 8.45], [9.001, 9.326, 8.581], [4.945, 4.82, 6.351], [0.233, 7.231, 5.682], [6.252, 8.894, 13.94], [9.237, 6.753, 6.121], [3.486, 7.98, 9.875], [8.638, 3.799, 6.406], [2.546, 6.866, 9.106], [3.883, 5.871, 6.926], [1.753, 7.31, 6.208], [1.169, 6.98, 11.65], [7.185, 2.466, 14.922], [4.746, 6.735, 13.954], [9.83, 2.774, 5.905], [2.514, 5.866, 6.031], [5.71, 3.415, 8.379], [1.445, 0.061, 13.15], [5.28, 7.902, 13.007], [7.04, 8.724, 6.205], [7.007, 2.743, 10.689], [8.906, 9.744, 13.312], [8.46, 1.379, 8.386], [5.784, 3.416, 9.998], [10.111, 0.734, 11.497], [4.424, 7.41, 6.951], [9.051, 6.391, 12.867], [5.634, 8.903, 5.4], [6.887, 6.207, 10.913], [0.338, 2.16, 11.277], [9.16, 6.843, 7.744], [8.917, 5.226, 5.693], [3.174, 1.596, 10.039], [7.827, 7.121, 9.94], [3.354, 1.25, 6.882], [6.888, 8.104, 7.726], [1.633, 8.554, 11.484], [7.098, 3.296, 6.109], [4.581, 2.198, 6.37], [8.854, 0.055, 7.536], [9.708, 5.413, 13.973], [8.566, 2.019, 14.27], [1.863, 7.658, 7.828], [8.008, 5.526, 11.951], [6.136, 7.332, 11.773], [2.12, -0.145, 14.593], [8.114, 7.74, 5.458], [8.734, 1.371, 22.299], [4.828, 4.921, 14.974], [7.373, 4.726, 18.722], [5.926, 1.368, 22.349], [8.735, 4.873, 22.296], [4.818, 7.775, 17.876], [0.996, 3.12, 20.537], [3.491, 8.369, 22.3], [1.156, 6.794, 17.209], [1.36, 4.097, 15.676], [10.037, 6.875, 18.354], [10.03, 10.118, 21.926], [6.86, 4.085, 14.634], [3.932, 3.247, 18.31], [3.486, 1.376, 22.295], [4.802, 5.177, 18.378], [7.363, 1.37, 20.826], [5.912, 1.594, 14.424], [3.527, 6.619, 20.34], [4.318, 3.184, 16.318], [8.741, 8.372, 22.299], [8.112, 9.367, 15.783], [2.476, 8.487, 18.766], [3.483, 4.873, 22.3], [5.924, 4.869, 22.35], [3.52, 3.127, 20.34], [4.876, 1.166, 16.163], [4.78, 6.62, 21.926], [10.12, 0.896, 13.619], [2.114, 4.871, 20.824], [8.34, 2.962, 18.081], [6.425, 6.402, 18.06], [3.132, 6.562, 18.072], [6.246, 3.12, 20.536], [10.032, 6.62, 21.921], [2.118, 2.137, 18.252], [2.309, 8.799, 14.979], [7.631, 1.154, 18.729], [10.155, 4.884, 18.589], [8.772, 3.119, 20.342], [8.266, 5.428, 15.502], [0.774, 3.652, 17.48], [7.362, 4.87, 20.825], [4.32, 9.732, 18.401], [8.774, 10.118, 20.342], [0.676, 4.871, 22.347], [3.505, 5.996, 16.16], [7.965, 9.857, 17.75], [0.675, 1.369, 22.353], [5.932, 8.372, 22.351], [6.249, 10.119, 20.534], [4.775, 3.12, 21.924], [3.886, 3.865, 13.751], [3.194, -0.09, 17.034], [6.25, 6.621, 20.539], [4.782, 10.118, 21.924], [0.999, 10.12, 20.537], [3.525, 10.117, 20.343], [7.259, 8.281, 18.723], [8.775, 6.622, 20.339], [2.305, 4.713, 18.646], [2.118, 8.371, 20.826], [2.112, 1.371, 20.826], [4.777, 1.442, 18.333], [8.614, 6.644, 17.067], [1.002, 6.622, 20.532], [5.859, 10.003, 16.979], [10.026, 3.119, 21.926], [9.866, 9.086, 17.996], [7.367, 8.37, 20.827], [0.682, 8.369, 22.349], [0.781, 0.492, 15.453], [8.27, 3.426, 11.705], [10.088, 1.956, 17.786], [1.0, 0.126, 17.61], [4.485, 2.144, 13.191], [6.373, 6.133, 16.104], [9.078, 3.969, 16.437], [1.845, 6.705, 15.037], [5.442, 8.254, 15.883], [10.037, 7.23, 11.897], [2.73, 2.943, 14.943], [10.249, 9.398, 11.65], [3.382, 0.917, 14.716], [0.723, 4.213, 13.803], [7.042, 2.251, 16.545]]}, "run_times": ["melt and quench of 2 cells with the learned potential PET-MAD, 64 runs (158 atoms): 1,985 to 5,179 s each on 4 vCPUs (AMD EPYC, Intel Xeon).", "r²SCAN relaxation, 127 runs (158 atoms): 90 to 595 s each on 16 vCPUs (AMD EPYC, Intel Xeon).", "HSE06 single point, 4 runs (158 atoms): 403 to 1,016 s each on 16 vCPUs (AMD EPYC, Intel Xeon)."]}